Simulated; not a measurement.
{"material": "Pm-3m HoRh(110) on P4/nmm InBi(001)", "family": "joints between two conductors", "design": {"substrate": "InBi", "film": "HoRh", "fit": 1}, "method": "One abrupt interface between two stoichiometric slabs in vacuum, at 0 K, with the film strained to the substrate. Indices are on the axes of each space group's standard setting. Each crystal was relaxed beforehand in r²SCAN+rVV10 in VASP. The learned potential PET-MAD ranked its faces and endings, and with D3 chose the arrangement, and but for magnetic metals and some other magnets set the film's thinning and inner displacements and each slab's far face, which DFT holds as they are. r²SCAN+rVV10 in our DFT code (PAW, 480 eV, dipole correction) relaxed up to 6 Å on each side of the interface, and the same atoms of each slab alone, for up to three pairs of endings. The values are those of the pair with the highest work of separation less the cost of its two cuts, which is the potential's less what the bare slabs gain in DFT.", "check_against_measurements": {"summary": "The works were compared with published values for 30 pairs. The 6 pairs of solid elements, whose values rest on estimated surface energies, were 0.27 J/m² off (root mean square), but the 24 of a metal on a carbide, nitride or boride, mostly measured as liquid drops and then raised by 28% (the median by which the solid metals' calculated surface energies exceed their liquids' measured surface tensions), were 1.3 J/m² too high on average, and their differences hardly beat predicting none (1.15 against 1.26 J/m²). The work functions of 41 faces, nearly all of elements, were 0.31 eV off, and 0.11 eV too low on average. Works between other compounds, and the distance, are unchecked. About a fifth of the library was added after this comparison: most of its magnets, ordered alloys and semimetals, every crystal of over 24 atoms, and those with Pr, Nd or a noble gas.", "properties": {"work of separation": {"bar": "missed, with an error in a change of 1.18 J/m², against a bar of 0.45 and 1.44 for predicting no change", "least_change_taken_as_resolved": "1.45 J/m²"}, "contact potential": {"bar": "missed, with an error in a change of 0.41 eV, against a bar of 0.30 and 0.82 for predicting no change", "least_change_taken_as_resolved": "0.45 eV"}}}, "known_limit": "Where our DFT code holds a lanthanide's 4f shell in the core, it uses pslibrary's PAW files with an added f projector. That projector was set by agreement with VASP, so a repeat in VASP isn't wholly independent.", "warnings": ["The 4f electrons of Ho are held in the core, as for a trivalent atom, by pslibrary's PAW files with an added f projector that was set by agreement with VASP.", "Nothing tests how far the two crystals would react in time, or whether this interface could be grown. Other faces, endings or oxygen contents can give very different values."], "caution": "Some of these results are doubtful; see the notes after them.", "substrate": {"formula": "InBi", "space_group": "P4/nmm", "lattice_lengths_A": [4.867, 4.867, 5.165], "face": "(001)", "cells_in_the_ending": 1, "outer_planes_before_relaxing": "Bi, In₂ at 1.9 Å", "on_the_relaxed_bare_face": "each element's outermost atom lies at a depth of 0.0 Å for Bi and 1.8 Å for In", "bare_work_function_eV": 4.45}, "film": {"formula": "HoRh", "space_group": "Pm-3m", "lattice_lengths_A": [3.374, 3.374, 3.374], "face": "(110)", "cells_in_the_ending": 1, "outer_planes_before_relaxing": "HoRh, HoRh at 2.4 Å", "on_the_relaxed_bare_face": "each element's outermost atom lies at a depth of 0.0 Å for Ho and 0.2 Å for Rh", "note": "The lattice lengths are the unstrained crystal's, and the bare levels the strained film's.", "bare_work_function_eV": 3.82}, "fit": "3 cells of HoRh(110) on 2 of InBi(001), with [1-10] along [100], in 47.4 Å² and 54 atoms; the film is strained by +2.0% and −3.8% in the plane and +1.1% along its normal", "values": {"work_of_separation_J_per_m2": 1.43, "shortest_distance_across_A": 2.67, "contact_potential_eV": -0.63}, "standard_errors": {}, "definitions": {"work_of_separation_J_per_m2": "The energy to part the interface into two relaxed slabs, with the film still strained.", "shortest_distance_across_A": "The shortest distance between an atom of the substrate and one of the film.", "contact_potential_eV": "The film's work function less the substrate's, on the bare faces that join."}, "search": ["the learned potential PET-MAD, with D3's dispersion, relaxed 32 placings, and has a work of separation of 1.53 J/m² for this one", "InBi ends, before relaxing and in one cell of its face, in Bi, In₂ at 1.9 Å", "HoRh ends, before relaxing and in one cell of its face, in HoRh, HoRh at 2.4 Å", "the potential has no spin, and was given Y in place of Ho"], "other_endings": [], "bonding": "shortest distance across 2.67 Å (Rh–Bi, the film's atom first); contacts within 1.17 times their covalent radii and 0.7 Å of both atoms' shortest: Rh–Bi 6.3 per nm² at 2.67–2.82 Å, Ho–Bi 4.2 per nm² at 3.23–3.30 Å", "structure": {"cell_A": [[4.867, 0.0, 0.0], [0.0, 9.735, 0.0], [0.0, 0.0, 40.32]], "symbols": "Bi In In Bi Bi In In Bi Bi In In Bi Bi In In Bi Bi In In Bi Bi In In Bi Ho Rh Ho Rh Ho Rh Ho Rh Ho Rh Ho Rh Ho Rh Ho Rh Ho Rh Ho Rh Ho Rh Ho Rh Ho Rh Ho Rh Ho Rh", "substrate_atoms": 24, "positions_from_the_learned_potential_A": [[0.01, 2.44, 7.14], [0.0, 0.0, 8.93], [2.45, 2.44, 8.93], [2.43, 0.0, 10.81], [0.0, 2.43, 12.14], [0.0, 0.0, 14.03], [2.43, 2.43, 14.03], [2.43, 0.0, 15.93], [0.06, 2.38, 17.31], [4.71, 9.73, 19.25], [2.46, 2.39, 19.16], [2.2, 9.73, 21.23], [0.01, 7.31, 7.14], [0.0, 4.87, 8.93], [2.45, 7.3, 8.93], [2.43, 4.87, 10.81], [0.0, 7.3, 12.14], [0.0, 4.87, 14.03], [2.43, 7.3, 14.03], [2.43, 4.87, 15.93], [0.06, 7.35, 17.31], [4.86, 4.86, 19.05], [2.46, 7.34, 19.17], [2.42, 4.86, 20.97], [4.59, 3.25, 33.18], [2.15, 4.87, 32.95], [2.15, 3.25, 30.69], [4.59, 4.87, 30.78], [4.59, 3.25, 28.26], [2.15, 4.87, 28.26], [2.15, 3.25, 25.85], [4.58, 4.87, 25.69], [4.57, 3.24, 23.22], [2.07, 4.87, 23.6], [4.59, 6.5, 33.18], [2.15, 8.12, 32.95], [2.15, 6.5, 30.69], [4.59, 8.12, 30.78], [4.59, 6.5, 28.26], [2.15, 8.12, 28.26], [2.15, 6.49, 25.85], [4.58, 8.09, 25.75], [4.58, 6.5, 23.22], [2.13, 8.11, 23.55], [4.59, 0.01, 33.18], [2.15, 1.63, 32.95], [2.15, 0.01, 30.69], [4.59, 1.63, 30.78], [4.59, 0.01, 28.26], [2.15, 1.63, 28.26], [2.15, 0.0, 25.85], [4.58, 1.65, 25.75], [4.59, 0.0, 23.41], [2.13, 1.63, 23.55]], "relaxed_positions_A": [[0.01, 2.44, 7.14], [0.0, 0.0, 8.93], [2.45, 2.44, 8.93], [2.43, 0.0, 10.81], [0.0, 2.43, 12.14], [0.0, 0.0, 14.03], [2.43, 2.43, 14.03], [2.43, 0.0, 15.93], [0.04, 2.37, 17.32], [4.72, 9.73, 19.3], [2.45, 2.39, 19.17], [2.23, 9.74, 21.23], [0.01, 7.31, 7.14], [0.0, 4.87, 8.93], [2.45, 7.3, 8.93], [2.43, 4.87, 10.81], [0.0, 7.3, 12.14], [0.0, 4.87, 14.03], [2.43, 7.3, 14.03], [2.43, 4.87, 15.93], [0.04, 7.36, 17.32], [4.86, 4.87, 19.05], [2.45, 7.35, 19.17], [2.42, 4.87, 20.96], [4.62, 3.25, 33.1], [2.19, 4.87, 32.86], [2.19, 3.25, 30.61], [4.62, 4.87, 30.69], [4.62, 3.25, 28.18], [2.19, 4.87, 28.18], [2.18, 3.24, 25.82], [4.61, 4.87, 25.69], [4.59, 3.24, 23.3], [2.08, 4.87, 23.6], [4.62, 6.49, 33.1], [2.19, 8.11, 32.86], [2.19, 6.49, 30.61], [4.62, 8.11, 30.69], [4.62, 6.49, 28.18], [2.19, 8.11, 28.18], [2.18, 6.5, 25.82], [4.61, 8.1, 25.72], [4.59, 6.5, 23.29], [2.14, 8.13, 23.54], [4.62, 0.0, 33.1], [2.19, 1.63, 32.86], [2.19, 0.0, 30.61], [4.62, 1.62, 30.69], [4.62, 0.0, 28.18], [2.19, 1.63, 28.18], [2.19, 0.0, 25.81], [4.61, 1.64, 25.72], [4.62, 0.0, 23.41], [2.14, 1.61, 23.54]], "largest_force_eV_per_A": 0.016}, "notes_on_the_results": {"warnings": ["The calculated cell of InBi differs in shape from its measured one by over 5%, so the fit and the strains may not be the real crystal's."]}, "run_times": ["structure search with the learned potential PET-MAD and D3 (54 atoms): 67 s on 16 vCPUs (AMD EPYC).", "r²SCAN+rVV10 relaxation of a slab in our DFT code, 3 runs (24 to 54 atoms): 30 to 133 s each on 16 vCPUs (AMD EPYC, Intel Xeon).", "r²SCAN+rVV10 single point of a slab in our DFT code, 3 runs (24 to 54 atoms): 22 to 398 s each on 16 vCPUs (AMD EPYC, Intel Xeon)."]}